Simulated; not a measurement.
{"formula": "Ba2MgPd4In3", "space_group": "P-4m2", "property": "Bader charges", "method": {"name": "r²SCAN, with Bader's analysis of the density", "program": "our DFT code", "known_error": "In our tests on over 100 crystals, our DFT code's and VASP's mean charges of an element differed by 0.01 e in the median, and by about 0.3 e at most, in perchlorates, where our DFT code's match a calculation with all the electrons."}, "notes": ["Sites are numbered by element in the order of the structure's list, and are given only where an element's atoms differ by 0.05 e or more.", "A Bader charge is not an oxidation state: in a salt it's usually smaller, and in an alloy it also counts how the atoms share the space.", "Our own script averages the atoms' charges, and gives any maximum of the density on a bond between two like atoms of a non-metal or metalloid to those atoms.", "Electrons between the atoms, as in an electride, count as an atom's unless the density has a maximum there."], "values": {"mean_charges_e": {"Ba": 1.27, "Mg": 1.39, "Pd": -1.13, "In": 0.19}, "charges_of_unlike_sites_e": {"Pd1": -0.79, "Pd2": -0.79, "Pd3": -1.46, "In1": 0.08, "In2": 0.25}, "mean_basin_volumes_Å3": {"Ba": 27.2, "Mg": 8.8, "Pd": 28.1, "In": 23.3}}, "structure": {"cell": {"a": 4.794, "c": 10.684}, "sites": [["Ba", "2g", 0, 0.5, 0.2621], ["Mg", "1a", 0, 0, 0], ["Pd", "1c", 0.5, 0.5, 0.5], ["Pd", "1d", 0, 0, 0.5], ["Pd", "2g", 0, 0.5, 0.875], ["In", "1b", 0.5, 0.5, 0], ["In", "2g", 0, 0.5, 0.6184]], "relaxed_in": "r²SCAN", "starting_structure": "a calculated one from the Alexandria database"}, "ground_state": {"method": "r²SCAN", "program": "our DFT code", "energy_above_hull_meV_per_atom": 42, "magnetic_order": "none"}, "run_times": {"this_property": ["Our DFT code, r²SCAN single point with Bader charges (10 atoms, 384 k-points): 61 s on 4 vCPUs (Intel Xeon)."]}}